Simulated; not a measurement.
{"formula": "PSe", "space_group": "C2/m", "property": "Bader charges", "method": {"name": "r²SCAN+rVV10, with Bader's analysis of the density", "program": "our DFT code", "known_error": "In our tests on over 100 crystals, our DFT code's and VASP's mean charges of an element differed by 0.01 e in the median, and by about 0.3 e at most, in perchlorates, where our DFT code's match a calculation with all the electrons."}, "notes": ["A Bader charge is not an oxidation state: in a salt it's usually smaller, and in an alloy it also counts how the atoms share the space.", "Our own script averages the atoms' charges, and gives any maximum of the density on a bond between two like atoms of a non-metal or metalloid to those atoms.", "The remaining notes are on the crystal's structure and ground state.", "The gap in r²SCAN+rVV10 is typically 20 to 30% too narrow, by our tests."], "caution": "The crystal's structure or ground state is in some doubt; see the notes after the results.", "structure": {"cell": {"a": 10.965, "b": 3.349, "c": 6.811, "beta": 118.79}, "sites": [["P", "4i", 0.0592, 0, 0.1867], ["Se", "4i", 0.2911, 0, 0.7963]], "relaxed_in": "r²SCAN+rVV10", "starting_structure": "a calculated one from the Alexandria database"}, "values": {"mean_charges_e": {"P": 0.26, "Se": -0.26}, "mean_basin_volumes_Å3": {"P": 23.2, "Se": 30.2}}, "ground_state": {"method": "r²SCAN+rVV10", "program": "our DFT code", "energy_above_hull_meV_per_atom": 76, "magnetic_order": "none"}, "notes_on_the_results": {"notes": ["The basins leave out 3% of the cell, where the density is under 0.001 electrons per bohr³.", "The remaining notes are on the crystal's structure and ground state.", "The crystal lies 76 meV per atom above another structure of this formula, one from the Materials Project in space group P2_1/c."]}, "run_times": {"this_property": ["Our DFT code, r²SCAN+rVV10 single point with Bader charges (4 atoms, 400 k-points): 12 s on 4 vCPUs (Intel Xeon)."]}}